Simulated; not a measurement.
{"formula": "Sr(NO3)2", "space_group": "Pa-3", "property": "the elastic constants, and the bulk, shear and Young's moduli", "method": {"name": "small strains, starting from the crystal as relaxed in SCAN", "program": "VASP 6.6.1", "run_in": "SCAN", "as_run": ["VASP strained the relaxed crystal, in SCAN."], "in_general": "The cell is strained slightly along each independent direction, its atoms are relaxed, and the elastic constants are read from the stresses, in the ground state's own method and magnetic order. The moduli are Hill's means for a dense polycrystal at 0 K. They say how a perfect crystal gives at first, and nothing of when it yields or breaks. Our DFT code, VASP or ABINIT gives the forces and stresses, and our own scripts fit the constants to them. Outside our DFT code they also relax the atoms, and they correct VASP's stress for its cutoff."}, "notes": ["VASP strained the relaxed crystal, in SCAN."], "structure": {"cell": {"a": 7.721}, "sites": [["Sr", "4a", 0, 0, 0], ["N", "8c", 0.3403, 0.3403, 0.3403], ["O", "24d", 0.0277, 0.7305, 0.7792]], "relaxed_in": "SCAN", "starting_structure": "a measured one from the Crystallography Open Database"}, "values": {"bulk_modulus_in_GPa": 40, "shear_modulus_in_GPa": 14, "Young's_modulus_in_GPa": 38}, "notes_on_the_results": {"notes": ["Elastic constants in GPa (atoms relaxed under strains of about 1%): C₁₁ = 51.1, C₁₂ = 34.4, C₄₄ = 20.4.", "A polycrystal, by Hill's mean: bulk modulus 39.9 GPa, shear modulus 14.3 GPa, Young's modulus 38.3 GPa, Poisson's ratio 0.34."]}, "run_times": {"this_calculation": ["The learned potential PET-OMat, finite-difference Hessian to precondition DFT's relaxation, 3 runs (36 atoms): 6 to 15 s each on 4 vCPUs (AMD EPYC), summing to 35 s.", "VASP, SCAN relaxation in a fixed cell for the elastic constants (36 atoms, 54 k-points, 10 steps): 42 min on 32 vCPUs (AMD EPYC).", "VASP, SCAN relaxation in a fixed cell for the elastic constants, 2 runs (36 atoms, 54 k-points): 15 min (3 steps) and 46 min (9 steps) on 16 vCPUs (AMD EPYC).", "Together these used 39 vCPU-hours."]}}